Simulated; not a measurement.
{"formula": "Pd12Sn3Sb", "space_group": "P4/mmm", "property": "plasma frequency and Fermi velocity", "method": {"name": "r²SCAN", "program": "The DFT code and BoltzTraP2 26.3.1", "known_error": "In our tests on 28 metals, its plasma frequencies missed the measured ones by 13% in the median and were mostly too high, most of all in the magnets Fe and FeSn, at 1.7 and 2.6 times the measured."}, "notes": ["BoltzTraP2 interpolated the bands from 540 irreducible k-points. The sums over the Fermi surface are at 300 K, without spin–orbit coupling. The plasma frequency is Drude's, unscreened. All electrons are taken to have one mean free path λ, which isn't calculated. Correlations that make electrons heavier are left out."], "structure": {"cell": {"a": 4.008, "c": 15.999}, "sites": [["Pd", "1a", 0, 0, 0], ["Pd", "1b", 0, 0, 0.5], ["Pd", "2g", 0, 0, 0.2507], ["Pd", "4i", 0, 0.5, 0.125], ["Pd", "4i", 0, 0.5, 0.3749], ["Sn", "1c", 0.5, 0.5, 0], ["Sn", "2h", 0.5, 0.5, 0.2481], ["Sb", "1d", 0.5, 0.5, 0.5]], "relaxed_in": "r²SCAN", "starting_structure": "a calculated one from the Alexandria database"}, "values": {"plasma_frequency_eV": 2.6, "rms_fermi_velocity_1e5_m_per_s": 4.49, "resistivity_times_mean_free_path_1e-16_ohm_m2": 34.3, "lowest_plasma_frequency_eV": 2.13, "highest_plasma_frequency_eV": 2.8, "resistivity_times_mean_free_path_along_best_axis_1e-16_ohm_m2": 29.1, "resistivity_times_mean_free_path_along_worst_axis_1e-16_ohm_m2": 53.2}, "ground_state": {"method": "r²SCAN", "program": "dft", "energy_above_hull_meV_per_atom": 11, "magnetic_order": "none"}, "notes_on_the_results": {"notes": ["The plasma frequency is 2.80 eV in the ab plane and 2.13 along c, with a root mean square of 2.60. On their own k-mesh, these sums have 0.21 states per eV and atom at the Fermi level.", "The resistivity times λ is 29.1 × 10⁻¹⁶ Ω m² in the ab plane and 53.2 along c, with a harmonic mean of 34.3."]}, "run_times": {"this_property": ["r²SCAN single point with band energies, 7 runs (16 atoms, 196 k-points): from 11 s (bands at 40 k-points) to 58 s (bands at 320 k-points) on 16 vCPUs, summing to 3.7 min.", "BoltzTraP2, band interpolation and Boltzmann transport, 4 runs (16 atoms, 11 bands): from 3 s (40 irreducible k-points) to 5 s (540 irreducible k-points) on 4 vCPUs (Intel Xeon), summing to 14 s.", "Together these used 61 vCPU-minutes."]}}